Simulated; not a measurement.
{"reaction": "[Ag(C₂H₃O₂)(H₂O)₂] ⇌ [Ag(C₂H₃O₂)(OH)]⁻ + H₂O + H⁺", "what": "Loss of a proton from Ag(I) with 1 × acetate, at a net charge of 0", "ligand": {"name": "acetate", "as_a_neutral_molecule": "C₂H₄O₂", "SMILES_without_its_movable_protons,_and_with_its_donors_numbered": "[O-:1]C(C)=[O:2]"}, "about": "An equilibrium in water at 25 °C and infinite dilution, of the sort that decides what wet etches, cleans and polishes dissolve and keep in solution. A complex here has one central atom, and is given in its lowest form found, with whatever number of bound waters that has. Ions and ligands are crossed to fill series, so many of these species would really precipitate, polymerise or react further, or form too slowly to be seen, and none of that is considered.", "series": ["Loss of a proton from M(I) with 1 × acetate, at a net charge of 0", "Loss of a proton from Ag(I) with 1 × L, at a net charge of 0", "Loss of a proton from Ag(I) with n × acetate, at a net charge of +1 − n", "Loss of a proton from Ag(I) with 1 × acetate, at a net charge of q"], "method": {"solvent": "There are two models of the water, both inside a continuum. The fuller one gives each solute 12 explicit outer waters, beyond any that are bound to its centre. The other has no outer waters. The continuum has no hydrogen bonds, and hydrates small or highly charged ions too weakly, so without outer waters a reaction that neutralises charge is often too favourable by many powers of ten.", "structures": "The learned potential OrbMol-v2, with a cheap continuum and corrections from DFT, searched the number of bound waters, the donors, the protons' places, the shape and the conformation. The lowest forms were then relaxed in B3LYP-D4 by PySCF, in C-PCM water with SMD's radii, with def2-SVP on H to F, def2-TZVP on heavier atoms (less the main groups' f functions), and diffuse functions on N, chalcogens and halogens. They were ranked by their free energy in ωB97M-V, the main method, less 8 kJ/mol for each bound water, which is our estimate of its gain from outer waters. The lowest was given outer waters, as were any close second and any likely form with one or two more bound waters, which may last only among outer ones. The lowest of those was then taken, by that method and the potential's vibrations, or by DFT's own where those were in doubt. It's used in every method. The model with no outer waters uses the form from which that cluster was begun, which needn't be its own lowest. Except under its clusters, a species is described below as it is with no outer waters.", "outer_waters": "The learned potential searched about 250 arrangements of the outer waters on that form, and B3LYP-D4 relaxed the whole of the likeliest cluster in which the solute keeps its protons and ligands. Its vibrations are from one-sided differences of DFT's forces, less the potential's estimate of their anharmonic error. A solute X has the chemical potential of X(H₂O)₁₂, less that of (H₂O)₁₂ at a twelfth of the liquid's concentration. One minimum so stands for the liquid's many arrangements. Bound waters may come off as it relaxes, which leaves more than 12 outer ones, and those further ones are subtracted at water's own chemical potential. The solute's conformation isn't searched again among the waters, so it may keep an inner hydrogen bond that they would really open. A free ligand, or an ion with only water's ligands, usually has the mean of two or three independent searches. Any CCSD(T) value with outer waters is ωB97M-V's, plus what CCSD(T) changes in the reaction without them, in which each proton is for this counted as H₃O⁺ less H₂O. There is none if a species has another form among the waters.", "free_energies": "All methods share the terms for nuclear motion: a rigid rotor with B3LYP-D4's unscaled harmonic vibrations, from differences of its forces, with Grimme's free-rotor entropy for modes under about 100 cm⁻¹. Small imaginary wavenumbers, which waters' nearly free turns often give, count as real. The terms include the spin's multiplicity and the symmetry number, which for a complex and its clusters is that of its donors on the nearest ideal polyhedron, halved if it's chiral and its ligand isn't. A linear complex has the whole molecule's, if that is larger. Other forms, conformers and orbital degeneracy aren't counted. Solutes are at 1 mol/L, and water is the pure liquid.", "energies": "Final energies are single points by PySCF, in the def2-TZVPD basis with density fitting, in SMD's continuum of water at 25 °C, with SMD18's radii for Br and I and at least 2 Å for each metal. Elements past Kr have def2's scalar-relativistic core potentials, and there is no other relativity, no spin–orbit coupling and no counterpoise correction. The second continuum is C-PCM, with 1.2 times the van der Waals radii (1.32 Å for H, and at least 2.4 Å for metals) and no surface tensions. The values in a vacuum are on the same structures. There most ions with two or more negative charges don't bind their last electrons, which only the basis holds in. CCSD(T) is a composite estimate of its basis limit in a vacuum, with ωB97M-V's solvation energy added: Hartree–Fock in quadruple zeta, MP2's correlation extrapolated from triple and quadruple zeta (both by PySCF), and Psi4's DLPNO-CCSD(T) less its local MP2 in triple zeta, with its normal cut-offs, but for a tight one on pairs and looser ones on triples. The bases are jun-cc-pV(n+d)Z for H, B to F and Al to Cl, cc-pwCVnZ for the d block, and aug-cc-pwCVnZ less its highest diffuse shell for the heavier p block, with core potentials from Cu on. The d block's outer cores and the heavier p block's d shells are correlated, and other cores are frozen. On 14 small reactions of ours, the local approximation was 0.014 eV (0.6% of their mean size) from canonical CCSD(T) on average, and at most 0.04 eV (3%), and bound every complex a little too weakly.", "water": "With outer waters, a water molecule's chemical potential is the step from (H₂O)₁₂ to (H₂O)₁₃, by the means of about 16 searches of each. Without them, it's that of one molecule in the continuum, at 55.34 mol/L.", "protons": "With outer waters, the proton's chemical potential is calculated, as the step from (H₂O)₁₂ to H⁺(H₂O)₁₂. Without them it isn't calculated: its hydration free energy is −1112.5 kJ/mol, which Tissandier and colleagues derived from measurements (as given by Kelly, Cramer and Truhlar, J. Phys. Chem. B 111, 408).", "properties": "Charges, spins and Wiberg's bond orders are of ωB97M-V's orbitals in SMD, in intrinsic atomic orbitals that are built on the free atoms' Hartree–Fock orbitals. The frontier levels are that calculation's too, where the lowest empty one is often a diffuse state, and the dipole is about the centre of mass.", "tests": "Of 464 species that were searched again with twice the starts, 13 came out over 14 kJ/mol lower with outer waters, which is 2.5 powers of ten in a constant, and 13 as much higher. The largest fall was 25 kJ/mol. Of 925 searches of outer waters on ions that had several, 1 ended over 25 kJ/mol above their middle one, or the lower of two. Such a stray is left out, but wouldn't be noticed in a complex with a ligand, which nearly always has only one. In 189 reactions with no outer waters, ωB97M-V/def2-QZVPPD was 2.9 kJ/mol from the main method on average (4.2% of their free energies' mean size). In 189 reactions with no outer waters, ωB97M-V by Psi4 was 0.9 kJ/mol from the main method on average (1.3% of their free energies' mean size).", "runs": "The runs below include those on rival forms, whose warnings needn't apply to the forms that are used."}, "results": [{"model": "with 12 outer waters", "equation": "[Ag(C₂H₃O₂)(H₂O)₂] ⇌ [Ag(C₂H₃O₂)(OH)]⁻ + H₂O + H⁺", "known_error": "Against 183 pKa values of complexes and oxoacids that were measured, or follow from measured constants, ωB97M-V's values with 12 outer waters were 1.6 powers of ten off on average (26% of their mean size), with a mean error of −0.3. The other methods' average misses were: PBE0-D3(BJ) 2.2, r²SCAN-D4 2.6, CCSD(T) 2.1 (on 81). Between like-charged cases that differ only in the ion or the ligand, the 1548 changes were off by 55% of their measured mean size, and 90% of the 1221 of a power of ten or more had the right sign. Within one oxidation state, the 563 changes were off by 80% of their measured mean size, and 85% of the 362 of a power of ten or more had the right sign. The check of ωB97M-V, whose marks were 2 powers of ten, 50% and 85%, was missed. For the 50 with this case's charges, the mean error was −1.0, with a standard deviation of 2.2. For the 2 with this ion, the mean error was −0.2. Too few have this ligand to give an error for those.", "scatter": "Independent searches of one solute's outer waters scatter by about 6 kJ/mol, which here is a standard deviation of about 1.4 in the value.", "pKa": {"ωB97M-V": 12.4, "PBE0-D3(BJ)": 10.5, "r²SCAN-D4": 9.2, "CCSD(T)": 11.3}, "agreement": "The 4 methods agree in sign, and span 3.2, or 26% of ωB97M-V's value. They share the structures and the model of the water, whose errors aren't in that spread."}, {"model": "with no outer waters", "equation": "[Ag(C₂H₃O₂)(H₂O)₂] ⇌ [Ag(C₂H₃O₂)(OH)]⁻ + H₂O + H⁺", "known_error": "Against 184 pKa values of complexes and oxoacids that were measured, or follow from measured constants, ωB97M-V's values with no outer waters were 3.7 powers of ten off on average (61% of their mean size), with a mean error of −1.6. The other methods' average misses were: PBE0-D3(BJ) 3.7, r²SCAN-D4 3.6, LC-ωPBE-D3(BJ) 3.8, CCSD(T) 4.3 (on 98). Between like-charged cases that differ only in the ion or the ligand, the 1583 changes were off by 91% of their measured mean size, and 87% of the 1256 of a power of ten or more had the right sign. Within one oxidation state, the 564 changes were off by 118% of their measured mean size, and 85% of the 363 of a power of ten or more had the right sign. The check of ωB97M-V, whose marks were 2 powers of ten, 50% and 85%, was missed. For the 51 with this case's charges, the mean error was −1.4, with a standard deviation of 3.9. For the 2 with this ion, the mean error was −2.1. Too few have this ligand to give an error for those.", "pKa": {"ωB97M-V": 9.6, "PBE0-D3(BJ)": 10.9, "r²SCAN-D4": 9.2, "LC-ωPBE-D3(BJ)": 11.4, "CCSD(T)": 10.1}, "agreement": "The 5 methods agree in sign, and span 2.2, or 23% of ωB97M-V's value. They share the structures and the model of the water, whose errors aren't in that spread.", "in_another_continuum": {"ωB97M-V in C-PCM": 10.8}}], "free_energy's_parts_kJ_per_mol": {"ωB97M-V energy in a vacuum": 1399.7, "ωB97M-V SMD solvation": -162.7, "the protons' cited hydration": -1112.5, "B3LYP-D4 nuclear motion, with spin and symmetry": -69.9, "total with no outer waters": 54.6, "ωB97M-V change to the model with outer waters": 16.1, "total with 12 outer waters": 70.7}, "species": [{"species": "[Ag(C₂H₃O₂)(H₂O)₂]", "spin": "singlet", "coordination_number": 3, "shape": "distorted T-shaped", "opposite_each_other": ["H₂O and carboxyl O of C₂H₃O₂"], "bonds_to_the_centre": [{"donor": "carboxyl O of C₂H₃O₂", "B3LYP-D4_lengths_Å": [2.184], "ωB97M-V_bond_orders": [0.22]}, {"donor": "H₂O", "B3LYP-D4_lengths_Å": [2.263, 2.598], "ωB97M-V_bond_orders": [0.15, 0.06]}], "ωB97M-V_charges_e": {"Ag": 0.72, "C₂H₃O₂": -0.84, "H₂O, on average": 0.06}, "most_positive_proton": {"on": "O", "ωB97M-V_charge_e": 0.433, "B3LYP-D4_bond_length_Å": 0.971}, "ωB97M-V_levels_eV": {"highest filled": -9.409, "lowest empty": 0.441}, "ωB97M-V_dipole_D": 10.89, "ωB97M-V_SMD_solvation_energy_kJ_per_mol": -131.9, "CCSD_T1_diagnostic": 0.0148, "B3LYP-D4_zero_point_energy_kJ_per_mol": 252.9, "symmetry_number": 1, "searched": {"relaxations by the learned potential": 528, "constitutions ranked by DFT": 33, "forms that DFT began to relax": 13}, "other_forms": [{"form": "[Ag(C₂H₃O₂)(H₂O)]", "spin": "singlet", "shape": "linear", "donors": {"carboxyl O of C₂H₃O₂": 1, "H₂O": 1}, "free_energy_above_it_with_no_outer_waters_kJ_per_mol": {"ωB97M-V": -7.0, "PBE0-D3(BJ)": -9.7, "r²SCAN-D4": -6.5, "LC-ωPBE-D3(BJ)": -10.4}}], "B3LYP-D4_harmonic_wavenumbers_cm⁻¹": "72i 53i 24 26 49 51 58 76 99 138 218 271 294 305 417 488 524 615 668 939 1019 1045 1338 1408 1413 1432 1572 1576 1577 3042 3124 3158 3752 3764 3826 3843", "B3LYP-D4_atoms_Å": "Ag 0.000 0.000 0.000; O -0.114 2.870 0.758; C -1.143 2.691 0.069; C -2.100 3.837 -0.202; O -1.469 1.556 -0.436; H -3.048 3.643 0.325; H -1.688 4.794 0.141; H -2.329 3.891 -1.277; O 2.228 0.608 -1.190; O 0.980 -1.949 0.599; H 0.407 -2.494 1.162; H 2.718 -0.206 -1.386; H 1.781 -1.798 1.129; H 2.768 1.059 -0.523", "forms_compared_with_outer_waters": {"about": "Each is from its own search, and as DFT left it. Their free energies are by ωB97M-V and the learned potential's vibrations, and are unsure by about 10 kJ/mol. ", "forms": [{"form": "[Ag(C₂H₃O₂)(H₂O)₂]", "spin": "singlet", "shape": "T-shaped", "donors": {"carboxyl O of C₂H₃O₂": 1, "H₂O": 2}, "free_energy_kJ_per_mol": 0}, {"form": "[Ag(C₂H₃O₂)(H₂O)]", "spin": "singlet", "shape": "linear", "donors": {"carboxyl O of C₂H₃O₂": 1, "H₂O": 1}, "free_energy_kJ_per_mol": 3}]}, "its_clusters_with_outer_waters": [{"hydrogen_bonds_given_to_the_outer_waters": 4, "hydrogen_bonds_taken_from_them": 5, "ωB97M-V_charge_on_them_e": -0.01, "B3LYP-D4_bonds_to_the_centre_Å": {"carboxyl O of C₂H₃O₂": [2.22], "H₂O": [2.276, 2.444]}, "ωB97M-V_chemical_potential_less_that_with_no_outer_waters_kJ_per_mol": -12.9}], "the_first_cluster's_B3LYP-D4_atoms_Å": "Ag 0.000 0.000 0.000; O -1.077 2.268 -1.864; C -2.051 1.911 -1.159; C -3.380 2.620 -1.270; O -1.991 0.916 -0.351; H -3.880 2.665 -0.293; H -3.262 3.627 -1.690; H -4.021 2.031 -1.947; O 2.272 0.123 0.026; O -0.267 -2.364 0.559; H -1.220 -2.502 0.792; H 2.488 -0.318 -0.831; H 0.285 -2.780 1.263; H 2.629 -0.466 0.740; O 3.191 -1.416 2.060; H 2.625 -2.220 2.169; H 4.088 -1.753 1.918; O -1.284 -1.851 -3.479; H -0.780 -0.995 -3.557; H -1.526 -2.105 -4.382; O 0.221 0.395 -3.490; H 1.032 0.014 -3.089; H -0.143 1.032 -2.835; O 1.255 -5.702 -1.600; H 0.442 -6.228 -1.640; H 0.967 -4.768 -1.771; O 1.490 -3.548 2.281; H 1.796 -4.374 1.818; H 1.221 -3.822 3.171; O 2.369 -1.077 -2.404; H 3.136 -1.360 -2.923; H 1.819 -1.889 -2.246; O -1.369 3.986 -3.982; H -0.672 3.709 -4.594; H -1.276 3.379 -3.208; O -3.346 0.113 1.873; H -4.280 0.371 1.860; H -2.959 0.506 1.054; O -3.237 -1.361 -1.570; H -2.881 -0.543 -1.171; H -2.586 -1.583 -2.275; O 0.607 -3.085 -1.900; H 0.263 -2.849 -1.000; H -0.097 -2.785 -2.522; O -2.956 -2.505 0.938; H -3.138 -1.652 1.397; H -3.109 -2.271 -0.008; O 2.361 -5.699 0.903; H 1.939 -5.734 0.006; H 2.145 -6.549 1.317"}, {"species": "[Ag(C₂H₃O₂)(OH)]⁻", "spin": "singlet", "coordination_number": 2, "shape": "linear", "opposite_each_other": ["OH and carboxyl O of C₂H₃O₂"], "bonds_to_the_centre": [{"donor": "carboxyl O of C₂H₃O₂", "B3LYP-D4_lengths_Å": [2.124], "ωB97M-V_bond_orders": [0.23]}, {"donor": "OH", "B3LYP-D4_lengths_Å": [2.081], "ωB97M-V_bond_orders": [0.31]}], "ωB97M-V_charges_e": {"Ag": 0.65, "C₂H₃O₂": -0.83, "OH": -0.81}, "most_positive_proton": {"on": "O", "ωB97M-V_charge_e": 0.365, "B3LYP-D4_bond_length_Å": 0.969}, "ωB97M-V_levels_eV": {"highest filled": -9.068, "lowest empty": 0.802}, "ωB97M-V_dipole_D": 6.36, "ωB97M-V_SMD_solvation_energy_kJ_per_mol": -263.8, "CCSD_T1_diagnostic": 0.0171, "B3LYP-D4_zero_point_energy_kJ_per_mol": 160.8, "symmetry_number": 1, "searched": {"relaxations by the learned potential": 176, "constitutions ranked by DFT": 7, "forms that DFT began to relax": 9}, "other_forms": [{"form": "[Ag(C₂H₃O₂)(OH)(H₂O)]⁻", "spin": "singlet", "shape": "T-shaped", "donors": {"carboxyl O of C₂H₃O₂": 1, "H₂O": 1, "OH": 1}, "free_energy_above_it_with_no_outer_waters_kJ_per_mol": {"ωB97M-V": 24.6, "PBE0-D3(BJ)": 23.3, "r²SCAN-D4": 22.7, "LC-ωPBE-D3(BJ)": 26.7}}], "B3LYP-D4_harmonic_wavenumbers_cm⁻¹": "16 47 64 70 120 139 242 428 506 614 668 679 938 1020 1043 1337 1406 1410 1432 1583 3042 3123 3158 3800", "B3LYP-D4_atoms_Å": "Ag 0.000 0.000 0.000; O 1.899 0.780 0.541; C 2.227 0.802 1.786; C 3.590 1.399 2.087; O 1.495 0.387 2.708; H 4.353 0.955 1.430; H 3.868 1.250 3.138; H 3.560 2.479 1.872; O -1.855 -0.747 -0.574; H -1.874 -0.751 -1.542", "its_clusters_with_outer_waters": [{"hydrogen_bonds_given_to_the_outer_waters": 0, "hydrogen_bonds_taken_from_them": 6, "ωB97M-V_charge_on_them_e": -0.45, "B3LYP-D4_bonds_to_the_centre_Å": {"carboxyl O of C₂H₃O₂": [2.125], "OH": [2.112]}, "ωB97M-V_chemical_potential_less_that_with_no_outer_waters_kJ_per_mol": -12.9}], "the_first_cluster's_B3LYP-D4_atoms_Å": "Ag 0.000 0.000 0.000; O 0.901 1.339 1.383; C 0.287 1.701 2.449; C 1.030 2.639 3.372; O -0.880 1.341 2.729; H 2.112 2.451 3.338; H 0.657 2.556 4.400; H 0.854 3.670 3.022; O -0.866 -1.397 -1.327; H -0.711 -1.139 -2.247; O 1.379 -2.964 -0.908; H 0.543 -2.468 -1.089; H 1.377 -3.727 -1.530; O 1.285 -5.200 -2.563; H 0.398 -5.528 -2.266; H 1.168 -4.961 -3.494; O -3.882 1.900 -1.937; H -3.710 1.018 -1.524; H -4.095 1.700 -2.861; O -1.110 -5.983 -1.520; H -1.778 -6.305 -2.145; H -1.483 -5.139 -1.151; O -2.531 1.997 4.856; H -3.283 1.419 4.605; H -1.869 1.829 4.146; O -2.730 -0.532 1.987; H -2.983 -0.450 1.033; H -2.016 0.133 2.141; O -4.553 0.252 3.870; H -3.952 -0.086 3.159; H -4.712 -0.510 4.447; O 3.336 -1.106 -1.146; H 3.131 -0.599 -1.945; H 2.624 -1.798 -1.092; O 3.575 0.625 1.044; H 2.666 0.945 1.225; H 3.469 0.010 0.283; O -2.069 -3.658 -0.522; H -1.614 -2.859 -0.907; H -1.952 -3.547 0.453; O -3.335 -0.477 -0.697; H -2.444 -0.816 -0.995; H -3.941 -1.245 -0.811; O -4.677 -2.914 -0.853; H -4.989 -3.180 -1.731; H -3.764 -3.294 -0.775; O -1.736 -3.070 2.147; H -2.098 -2.146 2.145; H -2.301 -3.561 2.761"}], "run_times": ["a search by a learned potential (OrbMol-v2, with a cheap continuum), with single points by B3LYP-D4 in C-PCM water in PySCF, 2 runs (3 to 14 atoms): 18 to 102 s each on 8 vCPUs (AMD EPYC, Intel Xeon).", "relaxation of the likeliest forms by B3LYP-D4 in C-PCM water, in PySCF, 3 runs (14 to 17 atoms): 393 to 419 s each on 8 vCPUs (AMD EPYC).", "a search by a learned potential (OrbMol-v2, with a cheap continuum), with single points and forces by B3LYP-D4 in C-PCM water in PySCF, 3 runs (14 to 17 atoms): 168 to 279 s each on 8 vCPUs (AMD EPYC).", "relaxation of the likeliest forms by B3LYP-D4 in C-PCM water, in PySCF (3 atoms): 17 s on 4 vCPUs (AMD EPYC).", "vibrations by B3LYP-D4 in C-PCM water, in PySCF, 4 runs (3 to 13 atoms): 5 to 383 s each on 4 vCPUs (AMD EPYC).", "def2-TZVPD single points in PySCF, in four functionals in SMD water, and in ωB97M-V also in C-PCM and a vacuum, 8 runs (3 to 14 atoms): 11 to 316 s each on 4 vCPUs (AMD EPYC, Intel Xeon).", "vibrations by B3LYP-D4 in C-PCM water, in PySCF (14 atoms): 136 s on 16 vCPUs (AMD EPYC).", "a search for forms with more bound waters by a learned potential (OrbMol-v2, with a cheap continuum), with single points by B3LYP-D4 in C-PCM water in PySCF, 2 runs (16 to 17 atoms): 58 to 62 s each on 8 vCPUs (AMD EPYC).", "a search of outer waters by a learned potential (OrbMol-v2, with a cheap continuum), 5 runs (46 to 53 atoms): 585 to 1,532 s each on 32 vCPUs (AMD EPYC, Intel Xeon).", "relaxation with outer waters by B3LYP-D4 in C-PCM water, in PySCF, 5 runs (46 to 53 atoms): 707 to 929 s each on 16 vCPUs (AMD EPYC).", "def2-TZVPD single points in PySCF, in three functionals in SMD water, 5 runs (46 to 53 atoms): 766 to 1,082 s each on 16 vCPUs (AMD EPYC).", "vibrations with outer waters by B3LYP-D4 in C-PCM water, in PySCF, 4 runs (49 to 50 atoms): 1,274 to 1,986 s each on 32 vCPUs (AMD EPYC, Intel Xeon)."]}